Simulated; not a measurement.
{"series": "dissociative adsorption, as the site changes (reaction: GeH₄(g) → GeH₃* + H*; crystal: GaN; face: (10-10); cover of the other sites: none)", "what_changes": "the site", "about": "These values are gathered from the members' own records, and the series may have further members that aren't given here. A pair of members is compared in the methods that have both. The methods disagree on it if two put it in opposite orders, each by more than any stated margin, and it's otherwise too close to tell if one is within that margin. Signs are counted likewise. A percentage is null where the mean size is within the margin. Agreement between methods doesn't show that they're right.", "quantities": [{"quantity": "the barrier from the lowest earlier minimum on the surface to the saddle, in eV", "methods_and_checks": ["Plane-wave PAW DFT on slabs in the DFT code, with no zero-point terms. A learned potential proposed the structures, r²SCAN+rVV10 converged them, and any other method is a single point on those. This sort of step missed our check against measurements. Against 3 measured activation energies of hydrides' and HCl's sticking on Si(001) and Ge(001), with zero-point terms added and the lowest of our mechanisms for each, r²SCAN+rVV10 was off by 0.33 eV on average (98% of their mean size), and too low in each. On the same structures the error was 0.26 eV (77%) in HSE06-D3(BJ), 0.21 eV (62%) in rev-vdW-DF2, 0.19 eV (57%) in RPBE. An apparent activation energy of sticking is only a rough measure of the saddle's energy from the gas. RPBE has no dispersion term, so can put a state that dispersion binds, as it does a large adsorbed molecule, far too high. The methods' agreement is therefore also counted without it."], "members": [{"member": "at two bonded surface atoms (bare Ga and bare N)", "note": "Its reaction energy is for the product in which GeH₃ goes to the Ga atom and H to the N atom, and its other values are for a path on which GeH₃ goes to the N atom and H to the Ga atom.", "r²SCAN+rVV10": 0.42, "HSE06-D3(BJ)": 0.35, "rev-vdW-DF2": 0.45, "RPBE": 0.49, "ωB97M-V": 0.45}, {"member": "at two top atoms that face each other across a trough (bare Ga and bare N)", "note": "Its reaction energy is for the product in which GeH₃ goes to the Ga atom and H to the N atom, and its other values are for a path on which GeH₃ goes to the N atom and H to the Ga atom.", "r²SCAN+rVV10": 0.31, "HSE06-D3(BJ)": 0.28, "rev-vdW-DF2": 0.31, "RPBE": 0.4, "ωB97M-V": 0.39}], "agreement": {"margin": 0.03, "all methods but RPBE": {"on_each_member's_sign": {"agree": 2, "disagree": 0}, "on_each_pair's_order": {"agree": 1, "disagree": 0}}, "all methods": {"on_each_member's_sign": {"agree": 2, "disagree": 0}, "on_each_pair's_order": {"agree": 1, "disagree": 0}}, "HSE06-D3(BJ) against r²SCAN+rVV10": {"on_each_member's_sign": {"agree": 2, "disagree": 0}, "on_each_pair's_order": {"agree": 1, "disagree": 0}, "mean_difference": -0.05, "mean_absolute_difference_as_percent_of_the_mean_size": 13.7, "mean_absolute_difference_in_changes_between_members_as_percent_of_their_mean_size": 36.4}, "rev-vdW-DF2 against r²SCAN+rVV10": {"on_each_member's_sign": {"agree": 2, "disagree": 0}, "on_each_pair's_order": {"agree": 1, "disagree": 0}, "mean_difference": 0.015, "mean_absolute_difference_as_percent_of_the_mean_size": 4.1, "mean_absolute_difference_in_changes_between_members_as_percent_of_their_mean_size": 27.3}, "ωB97M-V against r²SCAN+rVV10": {"on_each_member's_sign": {"agree": 2, "disagree": 0}, "on_each_pair's_order": {"agree": 1, "disagree": 0}, "mean_difference": 0.055, "mean_absolute_difference_as_percent_of_the_mean_size": 15.1, "mean_absolute_difference_in_changes_between_members_as_percent_of_their_mean_size": 45.5}, "RPBE against r²SCAN+rVV10": {"on_each_member's_sign": {"agree": 2, "disagree": 0}, "on_each_pair's_order": {"agree": 1, "disagree": 0}, "mean_difference": 0.08, "mean_absolute_difference_as_percent_of_the_mean_size": 21.9, "mean_absolute_difference_in_changes_between_members_as_percent_of_their_mean_size": 18.2}}}, {"quantity": "the largest rise on the whole way from the reactants to the products, any desorption included, in eV", "methods_and_checks": ["Plane-wave PAW DFT on slabs in the DFT code, with no zero-point terms. A learned potential proposed the structures, r²SCAN+rVV10 converged them, and any other method is a single point on those. This sort of step missed our check against measurements. Against 3 measured activation energies of hydrides' and HCl's sticking on Si(001) and Ge(001), with zero-point terms added and the lowest of our mechanisms for each, r²SCAN+rVV10 was off by 0.33 eV on average (98% of their mean size), and too low in each. On the same structures the error was 0.26 eV (77%) in HSE06-D3(BJ), 0.21 eV (62%) in rev-vdW-DF2, 0.19 eV (57%) in RPBE. An apparent activation energy of sticking is only a rough measure of the saddle's energy from the gas. RPBE has no dispersion term, so can put a state that dispersion binds, as it does a large adsorbed molecule, far too high. The methods' agreement is therefore also counted without it."], "members": [{"member": "at two bonded surface atoms (bare Ga and bare N)", "note": "Its reaction energy is for the product in which GeH₃ goes to the Ga atom and H to the N atom, and its other values are for a path on which GeH₃ goes to the N atom and H to the Ga atom.", "r²SCAN+rVV10": 0.42, "HSE06-D3(BJ)": 0.35, "rev-vdW-DF2": 0.45, "RPBE": 0.57, "ωB97M-V": 0.45}, {"member": "at two top atoms that face each other across a trough (bare Ga and bare N)", "note": "Its reaction energy is for the product in which GeH₃ goes to the Ga atom and H to the N atom, and its other values are for a path on which GeH₃ goes to the N atom and H to the Ga atom.", "r²SCAN+rVV10": 0.31, "HSE06-D3(BJ)": 0.28, "rev-vdW-DF2": 0.31, "RPBE": 0.4, "ωB97M-V": 0.39}], "agreement": {"margin": 0.03, "all methods but RPBE": {"on_each_member's_sign": {"agree": 2, "disagree": 0}, "on_each_pair's_order": {"agree": 1, "disagree": 0}}, "all methods": {"on_each_member's_sign": {"agree": 2, "disagree": 0}, "on_each_pair's_order": {"agree": 1, "disagree": 0}}, "HSE06-D3(BJ) against r²SCAN+rVV10": {"on_each_member's_sign": {"agree": 2, "disagree": 0}, "on_each_pair's_order": {"agree": 1, "disagree": 0}, "mean_difference": -0.05, "mean_absolute_difference_as_percent_of_the_mean_size": 13.7, "mean_absolute_difference_in_changes_between_members_as_percent_of_their_mean_size": 36.4}, "rev-vdW-DF2 against r²SCAN+rVV10": {"on_each_member's_sign": {"agree": 2, "disagree": 0}, "on_each_pair's_order": {"agree": 1, "disagree": 0}, "mean_difference": 0.015, "mean_absolute_difference_as_percent_of_the_mean_size": 4.1, "mean_absolute_difference_in_changes_between_members_as_percent_of_their_mean_size": 27.3}, "ωB97M-V against r²SCAN+rVV10": {"on_each_member's_sign": {"agree": 2, "disagree": 0}, "on_each_pair's_order": {"agree": 1, "disagree": 0}, "mean_difference": 0.055, "mean_absolute_difference_as_percent_of_the_mean_size": 15.1, "mean_absolute_difference_in_changes_between_members_as_percent_of_their_mean_size": 45.5}, "RPBE against r²SCAN+rVV10": {"on_each_member's_sign": {"agree": 2, "disagree": 0}, "on_each_pair's_order": {"agree": 1, "disagree": 0}, "mean_difference": 0.12, "mean_absolute_difference_as_percent_of_the_mean_size": 32.9, "mean_absolute_difference_in_changes_between_members_as_percent_of_their_mean_size": 54.5}}}, {"quantity": "the saddle's energy from the gas, in eV", "methods_and_checks": ["Plane-wave PAW DFT on slabs in the DFT code, with no zero-point terms. A learned potential proposed the structures, r²SCAN+rVV10 converged them, and any other method is a single point on those. This sort of step missed our check against measurements. Against 3 measured activation energies of hydrides' and HCl's sticking on Si(001) and Ge(001), with zero-point terms added and the lowest of our mechanisms for each, r²SCAN+rVV10 was off by 0.33 eV on average (98% of their mean size), and too low in each. On the same structures the error was 0.26 eV (77%) in HSE06-D3(BJ), 0.21 eV (62%) in rev-vdW-DF2, 0.19 eV (57%) in RPBE. An apparent activation energy of sticking is only a rough measure of the saddle's energy from the gas. RPBE has no dispersion term, so can put a state that dispersion binds, as it does a large adsorbed molecule, far too high. The methods' agreement is therefore also counted without it."], "members": [{"member": "at two bonded surface atoms (bare Ga and bare N)", "note": "Its reaction energy is for the product in which GeH₃ goes to the Ga atom and H to the N atom, and its other values are for a path on which GeH₃ goes to the N atom and H to the Ga atom.", "r²SCAN+rVV10": -0.05, "HSE06-D3(BJ)": -0.19, "rev-vdW-DF2": 0.06, "RPBE": 0.57, "ωB97M-V": -0.01}, {"member": "at two top atoms that face each other across a trough (bare Ga and bare N)", "note": "Its reaction energy is for the product in which GeH₃ goes to the Ga atom and H to the N atom, and its other values are for a path on which GeH₃ goes to the N atom and H to the Ga atom.", "r²SCAN+rVV10": -0.18, "HSE06-D3(BJ)": -0.29, "rev-vdW-DF2": -0.11, "RPBE": 0.43, "ωB97M-V": -0.08}], "agreement": {"margin": 0.03, "all methods but RPBE": {"on_each_member's_sign": {"agree": 1, "disagree": 1}, "on_each_pair's_order": {"agree": 1, "disagree": 0}}, "all methods": {"on_each_member's_sign": {"agree": 0, "disagree": 2}, "on_each_pair's_order": {"agree": 1, "disagree": 0}}, "HSE06-D3(BJ) against r²SCAN+rVV10": {"on_each_member's_sign": {"agree": 2, "disagree": 0}, "on_each_pair's_order": {"agree": 1, "disagree": 0}, "mean_difference": -0.125, "mean_absolute_difference_as_percent_of_the_mean_size": 108.7, "mean_absolute_difference_in_changes_between_members_as_percent_of_their_mean_size": 23.1}, "rev-vdW-DF2 against r²SCAN+rVV10": {"on_each_member's_sign": {"agree": 1, "disagree": 1}, "on_each_pair's_order": {"agree": 1, "disagree": 0}, "mean_difference": 0.09, "mean_absolute_difference_as_percent_of_the_mean_size": 78.3, "mean_absolute_difference_in_changes_between_members_as_percent_of_their_mean_size": 30.8}, "ωB97M-V against r²SCAN+rVV10": {"on_each_member's_sign": {"agree": 1, "disagree": 0, "too_close_to_tell": 1}, "on_each_pair's_order": {"agree": 1, "disagree": 0}, "mean_difference": 0.07, "mean_absolute_difference_as_percent_of_the_mean_size": 60.9, "mean_absolute_difference_in_changes_between_members_as_percent_of_their_mean_size": 46.2}, "RPBE against r²SCAN+rVV10": {"on_each_member's_sign": {"agree": 0, "disagree": 2}, "on_each_pair's_order": {"agree": 1, "disagree": 0}, "mean_difference": 0.615, "mean_absolute_difference_as_percent_of_the_mean_size": 534.8, "mean_absolute_difference_in_changes_between_members_as_percent_of_their_mean_size": 7.7}}}, {"quantity": "the adsorption energy, in eV", "methods_and_checks": ["Plane-wave PAW DFT on slabs in the DFT code, with no zero-point terms. A learned potential proposed the structures, r²SCAN+rVV10 converged them, and any other method is a single point on those. This sort of step missed our check against measurements. Against 3 measured activation energies of hydrides' and HCl's sticking on Si(001) and Ge(001), with zero-point terms added and the lowest of our mechanisms for each, r²SCAN+rVV10 was off by 0.33 eV on average (98% of their mean size), and too low in each. On the same structures the error was 0.26 eV (77%) in HSE06-D3(BJ), 0.21 eV (62%) in rev-vdW-DF2, 0.19 eV (57%) in RPBE. An apparent activation energy of sticking is only a rough measure of the saddle's energy from the gas. RPBE has no dispersion term, so can put a state that dispersion binds, as it does a large adsorbed molecule, far too high. The methods' agreement is therefore also counted without it."], "members": [{"member": "at two bonded surface atoms (bare Ga and bare N)", "note": "Its reaction energy is for the product in which GeH₃ goes to the Ga atom and H to the N atom, and its other values are for a path on which GeH₃ goes to the N atom and H to the Ga atom.", "r²SCAN+rVV10": -0.47, "HSE06-D3(BJ)": -0.54, "rev-vdW-DF2": -0.39, "RPBE": 0.08, "ωB97M-V": -0.46}, {"member": "at two top atoms that face each other across a trough (bare Ga and bare N)", "note": "Its reaction energy is for the product in which GeH₃ goes to the Ga atom and H to the N atom, and its other values are for a path on which GeH₃ goes to the N atom and H to the Ga atom.", "r²SCAN+rVV10": -0.5, "HSE06-D3(BJ)": -0.57, "rev-vdW-DF2": -0.42, "RPBE": 0.03, "ωB97M-V": -0.47}], "agreement": {"margin": 0.03, "all methods but RPBE": {"on_each_member's_sign": {"agree": 2, "disagree": 0}, "on_each_pair's_order": {"agree": 0, "disagree": 0, "too_close_to_tell": 1}}, "all methods": {"on_each_member's_sign": {"agree": 0, "disagree": 1, "too_close_to_tell": 1}, "on_each_pair's_order": {"agree": 0, "disagree": 0, "too_close_to_tell": 1}}, "HSE06-D3(BJ) against r²SCAN+rVV10": {"on_each_member's_sign": {"agree": 2, "disagree": 0}, "on_each_pair's_order": {"agree": 0, "disagree": 0, "too_close_to_tell": 1}, "mean_difference": -0.07, "mean_absolute_difference_as_percent_of_the_mean_size": 14.4, "mean_absolute_difference_in_changes_between_members_as_percent_of_their_mean_size": 0.0}, "rev-vdW-DF2 against r²SCAN+rVV10": {"on_each_member's_sign": {"agree": 2, "disagree": 0}, "on_each_pair's_order": {"agree": 0, "disagree": 0, "too_close_to_tell": 1}, "mean_difference": 0.08, "mean_absolute_difference_as_percent_of_the_mean_size": 16.5, "mean_absolute_difference_in_changes_between_members_as_percent_of_their_mean_size": 0.0}, "ωB97M-V against r²SCAN+rVV10": {"on_each_member's_sign": {"agree": 2, "disagree": 0}, "on_each_pair's_order": {"agree": 0, "disagree": 0, "too_close_to_tell": 1}, "mean_difference": 0.02, "mean_absolute_difference_as_percent_of_the_mean_size": 4.1, "mean_absolute_difference_in_changes_between_members_as_percent_of_their_mean_size": 66.7}, "RPBE against r²SCAN+rVV10": {"on_each_member's_sign": {"agree": 0, "disagree": 1, "too_close_to_tell": 1}, "on_each_pair's_order": {"agree": 0, "disagree": 0, "too_close_to_tell": 1}, "mean_difference": 0.54, "mean_absolute_difference_as_percent_of_the_mean_size": 111.3, "mean_absolute_difference_in_changes_between_members_as_percent_of_their_mean_size": 66.7}}}, {"quantity": "the reaction energy, in eV", "methods_and_checks": ["Plane-wave PAW DFT on slabs in the DFT code, with no zero-point terms. A learned potential proposed the structures, r²SCAN+rVV10 converged them, and any other method is a single point on those. This sort of step missed our check against measurements. Against 3 measured activation energies of hydrides' and HCl's sticking on Si(001) and Ge(001), with zero-point terms added and the lowest of our mechanisms for each, r²SCAN+rVV10 was off by 0.33 eV on average (98% of their mean size), and too low in each. On the same structures the error was 0.26 eV (77%) in HSE06-D3(BJ), 0.21 eV (62%) in rev-vdW-DF2, 0.19 eV (57%) in RPBE. An apparent activation energy of sticking is only a rough measure of the saddle's energy from the gas. RPBE has no dispersion term, so can put a state that dispersion binds, as it does a large adsorbed molecule, far too high. The methods' agreement is therefore also counted without it."], "members": [{"member": "at two bonded surface atoms (bare Ga and bare N)", "note": "Its reaction energy is for the product in which GeH₃ goes to the Ga atom and H to the N atom, and its other values are for a path on which GeH₃ goes to the N atom and H to the Ga atom.", "r²SCAN+rVV10": -2.35, "HSE06-D3(BJ)": -2.53, "rev-vdW-DF2": -2.18, "RPBE": -1.74, "ωB97M-V": -2.41}, {"member": "at two top atoms that face each other across a trough (bare Ga and bare N)", "note": "Its reaction energy is for the product in which GeH₃ goes to the Ga atom and H to the N atom, and its other values are for a path on which GeH₃ goes to the N atom and H to the Ga atom.", "r²SCAN+rVV10": -1.79, "HSE06-D3(BJ)": -1.97, "rev-vdW-DF2": -1.65, "RPBE": -1.2, "ωB97M-V": -1.83}], "agreement": {"margin": 0.03, "all methods but RPBE": {"on_each_member's_sign": {"agree": 2, "disagree": 0}, "on_each_pair's_order": {"agree": 1, "disagree": 0}}, "all methods": {"on_each_member's_sign": {"agree": 2, "disagree": 0}, "on_each_pair's_order": {"agree": 1, "disagree": 0}}, "HSE06-D3(BJ) against r²SCAN+rVV10": {"on_each_member's_sign": {"agree": 2, "disagree": 0}, "on_each_pair's_order": {"agree": 1, "disagree": 0}, "mean_difference": -0.18, "mean_absolute_difference_as_percent_of_the_mean_size": 8.7, "mean_absolute_difference_in_changes_between_members_as_percent_of_their_mean_size": 0.0}, "rev-vdW-DF2 against r²SCAN+rVV10": {"on_each_member's_sign": {"agree": 2, "disagree": 0}, "on_each_pair's_order": {"agree": 1, "disagree": 0}, "mean_difference": 0.155, "mean_absolute_difference_as_percent_of_the_mean_size": 7.5, "mean_absolute_difference_in_changes_between_members_as_percent_of_their_mean_size": 5.4}, "ωB97M-V against r²SCAN+rVV10": {"on_each_member's_sign": {"agree": 2, "disagree": 0}, "on_each_pair's_order": {"agree": 1, "disagree": 0}, "mean_difference": -0.05, "mean_absolute_difference_as_percent_of_the_mean_size": 2.4, "mean_absolute_difference_in_changes_between_members_as_percent_of_their_mean_size": 3.6}, "RPBE against r²SCAN+rVV10": {"on_each_member's_sign": {"agree": 2, "disagree": 0}, "on_each_pair's_order": {"agree": 1, "disagree": 0}, "mean_difference": 0.6, "mean_absolute_difference_as_percent_of_the_mean_size": 29.0, "mean_absolute_difference_in_changes_between_members_as_percent_of_their_mean_size": 3.6}}}]}